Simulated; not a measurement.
{"material": "amorphous SiO₂/largely crystalline HfO₂ with an oxide layer of Ga, at 3.6×10¹⁴ cations/cm²", "family": "thinner and thicker dipole layers between amorphous silica and largely crystalline hafnia", "design": {"dopant": "Ga", "codopant": null, "share": 50, "cations": 4}, "added_cations_1e14_per_cm2": {"Ga": 3.63}, "method": "Learned potentials made this structure. NEP89 quenched the two films, and PET-MAD relaxed them, and then, with every mass set to 25 u, melted the middle of the stack at 5000 K, held it at 3200 K for 4.5 ps, cooled it to 1400 K in 9 ps and then to 100 K, and relaxed it. r²SCAN at 500 eV (PAW, Γ point, dipole correction) then relaxed it for up to 12 steps, towards 0.12 eV/Å. Atoms tagged 0 stayed where the potentials put them, and those tagged 2 moved as one body. The undoped stacks' and crystalline oxides' values were calculated beforehand in the DFT code, with the same PAW files. A threshold shift is the vacuum step of a blank, which is the same stack with a layer of HfO₂, less this stack's. The blank's layer has as many cations as this one. What HSE06 adds to the blank is taken from a blank with eight. No cell was tested for whether bonds still join the silica to the hafnia.", "check_against_measurements": "At this dose the method failed its check. With La, Al and Y, mean shifts from the blank were 0.165 V off, where predicting no shift gives 0.166, though the three came out in the measured order. From the stack with no layer, which wasn't the check's zero, they were 0.05 V off. The measured values were interpolated or scaled from other doses, and the other elements and quantities are unchecked at this one. No measured shift was compared for Ga.", "limits": "There is no silicon channel, gate metal or fixed charge, and the layer was put at the interface by hand. The potentials have no explicit long-range electrostatics. PET-MAD's energies favour large dipoles more than r²SCAN's do, so it probably exaggerates differences between layers. The slab's free faces can set its gap. The melt's height is fixed by an assumed volume for each oxide, which the added thickness mostly repeats.", "note": "This is one small glass. Its step scatters from glass to glass by 0.6 to 1.2 V, depending on the layer, so only the mean of many is a prediction. A state's shares are as the DFT code divides it among the atoms, and another division would give other shares.", "zero_of_the_shifts": "The blank only adds HfO₂ to HfO₂, which should shift nothing, yet its vacuum step lies 0.21 ± 0.05 V from that of the stack with no layer, for an unknown cause. So the zero of these shifts is unsure by about that much, and those from the blank were mostly more negative than the measured ones.", "threshold_shift_of_all_cells_V": {"mean": 0.1, "standard_error": 0.074, "cells": 126, "mean_from_the_stack_with_no_layer": 0.311}, "r2SCAN": {"vacuum_step_hafnia_less_silica_eV": -1.884, "slab_gap_eV": 4.053, "highest_filled_state_shares": {"O": 0.95, "Si": 0.03, "Hf": 0.01, "Ga": 0.01}, "lowest_empty_state_shares": {"O": 0.51, "Si": 0.02, "Hf": 0.35, "Ga": 0.12}, "threshold_shift_V": -0.196, "largest_force_left_eV_per_angstrom": 0.103, "dopants": {"Ga": {"effective_coordination_number": 3.81, "oxygen_bond_angstrom": 1.84, "share_of_its_oxygens_on_Si": 0.6, "share_of_its_oxygens_on_Hf": 0.53}}, "Si_O_Si_bridges": 40, "oxygens_on_one_Si": 16, "O_O_bonds": 0}, "structure_from_the_learned_potentials": {"cell_angstrom": [10.5, 10.5, 28.0], "elements": "O O O O O Si O Si O O O O Si O Si O Si O Si O O O O Si O Si Si Si O Si O O O Si O Si Si O Si Si O O Si O O Si O Si O O O O O O O Si Si O O O O Si O O O O O O Si O O Si O Hf O O O O Hf Hf O O Hf O O Hf O O Hf O Hf O O O O O Hf O Hf O O O O O O O Hf O O O Hf Hf Hf O O Hf O Hf Hf O O O Hf Hf Hf O O O O O O Hf Hf Hf O O Hf O O O O O O Hf Ga Ga O O O O Ga O O Ga", "tags": "0001011101010110011000000001011011100000001011011100110001011111101111011222212112112211212122221211222212212112211212122211112221121112111112121111111111", "positions_angstrom": [[1.98, 3.914, 8.244], [7.871, 2.614, 8.361], [5.545, 5.747, 6.865], [5.135, 8.099, 10.72], [4.013, 0.08, 6.285], [1.572, 1.486, 12.659], [3.496, 4.712, 10.785], [9.936, 5.23, 14.346], [9.98, 6.447, 5.484], [7.396, 2.812, 13.034], [4.756, 4.007, 8.633], [5.101, 1.923, 13.678], [0.583, 4.335, 8.973], [7.255, 9.533, 10.075], [4.427, 8.221, 12.182], [0.914, 9.46, 9.223], [7.845, 2.907, 6.746], [2.148, 2.975, 12.995], [2.873, 0.919, 10.104], [8.814, 4.104, 6.225], [8.344, 1.584, 5.911], [6.611, 7.559, 8.542], [1.002, 4.284, 5.83], [5.262, 9.753, 6.901], [1.362, 9.98, 6.709], [8.335, 0.04, 6.433], [10.143, 5.045, 6.324], [9.701, 10.45, 13.526], [5.351, 8.254, 6.278], [5.696, 5.809, 13.676], [0.025, 1.302, 13.111], [2.798, 0.661, 8.537], [9.443, 4.362, 13.075], [7.753, 0.139, 11.137], [2.526, 0.46, 13.447], [9.176, 7.733, 6.122], [5.084, 4.227, 7.064], [10.095, 8.07, 7.419], [2.203, 3.553, 6.655], [0.196, 9.522, 7.774], [6.27, 3.27, 6.496], [4.989, 9.603, 8.488], [6.054, 2.224, 12.353], [9.394, 0.018, 7.688], [8.658, 1.278, 10.441], [4.467, 3.593, 10.168], [2.123, 1.965, 6.35], [2.23, 5.698, 10.817], [8.632, 10.046, 12.344], [6.351, 0.833, 11.629], [6.756, 10.362, 6.772], [8.835, 9.25, 5.504], [2.423, 6.967, 9.877], [4.999, 9.328, 13.167], [10.26, 2.956, 9.146], [2.582, 0.539, 6.938], [6.294, 7.138, 6.995], [3.418, 10.022, 10.648], [7.734, 7.048, 6.314], [4.724, 6.732, 12.806], [8.31, 3.884, 10.76], [8.036, 4.154, 12.356], [6.99, 5.345, 12.807], [1.963, 5.892, 12.438], [2.753, 8.257, 12.164], [10.331, 5.324, 7.926], [3.915, 2.111, 10.257], [0.852, 4.968, 10.402], [8.765, 2.695, 9.708], [5.637, 3.415, 11.308], [3.7, 4.014, 6.247], [5.974, 8.727, 9.492], [0.193, 7.224, 16.998], [1.896, 7.36, 20.989], [5.393, 0.678, 22.516], [0.145, 0.991, 20.69], [5.392, 3.485, 22.454], [3.948, 2.724, 16.486], [8.896, 2.11, 20.984], [5.414, 1.143, 17.152], [3.987, 5.362, 17.49], [1.893, 0.678, 22.512], [3.416, 3.559, 18.268], [4.559, 0.131, 15.769], [5.397, 8.738, 22.462], [5.396, 7.362, 20.993], [7.246, 7.901, 16.914], [5.249, 10.212, 18.544], [3.646, 10.026, 22.088], [2.033, 7.435, 18.864], [0.147, 10.028, 22.086], [8.865, 7.64, 18.917], [3.645, 0.992, 20.696], [8.896, 5.925, 22.514], [5.391, 5.924, 22.516], [7.149, 8.77, 20.511], [1.405, 7.698, 13.608], [0.145, 6.244, 20.694], [2.469, 4.637, 13.882], [6.595, 2.857, 16.412], [1.894, 5.924, 22.51], [3.645, 6.245, 20.694], [1.892, 3.485, 22.449], [7.145, 6.246, 20.701], [6.829, 5.418, 17.78], [3.639, 3.514, 20.499], [0.143, 4.774, 22.078], [7.26, 0.43, 17.21], [0.145, 8.765, 20.508], [8.779, 2.276, 18.912], [0.102, 3.163, 18.242], [3.641, 4.774, 22.08], [5.394, 2.11, 20.987], [9.294, 9.912, 17.896], [1.858, 9.906, 18.108], [7.147, 10.028, 22.092], [5.369, 2.606, 18.783], [1.894, 2.11, 20.98], [7.284, 9.193, 18.4], [1.898, 8.736, 22.458], [8.894, 3.486, 22.453], [0.14, 3.516, 20.496], [2.136, 6.402, 17.038], [5.462, 6.74, 17.019], [0.284, 8.74, 18.415], [10.264, 6.691, 13.747], [7.143, 3.519, 20.501], [7.145, 0.995, 20.702], [8.897, 8.737, 22.466], [1.604, 4.577, 17.741], [3.703, 7.856, 16.854], [7.143, 4.775, 22.085], [7.305, 3.551, 18.315], [3.594, 9.03, 18.454], [0.329, 9.294, 13.654], [8.9, 0.679, 22.513], [8.697, 6.357, 17.217], [1.928, 2.314, 18.862], [9.166, 4.658, 18.187], [4.634, 4.522, 14.098], [8.847, 5.406, 15.506], [3.654, 8.768, 20.506], [10.174, 2.085, 16.712], [8.896, 7.364, 20.994], [4.204, 0.204, 14.005], [2.241, 8.719, 10.205], [5.442, 7.7, 18.866], [5.991, 6.381, 15.126], [2.388, 6.591, 14.997], [8.883, 0.096, 14.884], [5.245, 3.147, 15.174], [0.801, 4.524, 14.912], [1.593, 1.324, 11.023], [9.021, 0.714, 16.55]]}, "structure_after_r2SCAN": {"cell_angstrom": [10.5, 10.5, 28.0], "elements": "O O O O O Si O Si O O O O Si O Si O Si O Si O O O O Si O Si Si Si O Si O O O Si O Si Si O Si Si O O Si O O Si O Si O O O O O O O Si Si O O O O Si O O O O O O Si O O Si O Hf O O O O Hf Hf O O Hf O O Hf O O Hf O Hf O O O O O Hf O Hf O O O O O O O Hf O O O Hf Hf Hf O O Hf O Hf Hf O O O Hf Hf Hf O O O O O O Hf Hf Hf O O Hf O O O O O O Hf Ga Ga O O O O Ga O O Ga", "tags": "0001011101010110011000000001011011100000001011011100110001011111101111011222212112112211212122221211222212212112211212122211112221121112111112121111111111", "positions_angstrom": [[1.98, 3.914, 8.244], [7.871, 2.614, 8.361], [5.545, 5.747, 6.865], [5.163, 8.143, 10.726], [4.013, 0.08, 6.285], [1.629, 1.559, 12.643], [3.518, 4.735, 10.792], [9.985, 5.35, 14.216], [9.98, 6.447, 5.484], [7.406, 2.928, 13.026], [4.756, 4.007, 8.633], [5.145, 1.986, 13.662], [0.583, 4.335, 8.973], [7.28, 9.552, 10.076], [4.416, 8.306, 12.16], [0.914, 9.46, 9.223], [7.845, 2.907, 6.746], [2.23, 3.05, 12.936], [2.894, 0.938, 10.098], [8.814, 4.104, 6.225], [8.344, 1.584, 5.911], [6.611, 7.559, 8.542], [1.002, 4.284, 5.83], [5.262, 9.753, 6.901], [1.362, 9.98, 6.709], [8.335, 0.04, 6.433], [10.143, 5.045, 6.324], [9.743, 10.552, 13.525], [5.351, 8.254, 6.278], [5.735, 5.919, 13.595], [0.079, 1.386, 13.083], [2.798, 0.661, 8.537], [9.442, 4.471, 12.981], [7.803, 0.15, 11.141], [2.578, 0.538, 13.444], [9.176, 7.733, 6.122], [5.084, 4.227, 7.064], [10.095, 8.07, 7.419], [2.203, 3.553, 6.655], [0.196, 9.522, 7.774], [6.27, 3.27, 6.496], [4.989, 9.603, 8.488], [6.101, 2.265, 12.338], [9.394, 0.018, 7.688], [8.682, 1.301, 10.444], [4.477, 3.607, 10.165], [2.123, 1.965, 6.35], [2.256, 5.734, 10.779], [8.725, 10.062, 12.324], [6.423, 0.855, 11.672], [6.756, 10.362, 6.772], [8.835, 9.25, 5.504], [2.48, 6.993, 9.835], [4.985, 9.376, 13.187], [10.26, 2.956, 9.146], [2.582, 0.539, 6.938], [6.294, 7.138, 6.995], [3.456, 10.044, 10.628], [7.734, 7.048, 6.314], [4.689, 6.805, 12.779], [8.3, 3.92, 10.703], [8.034, 4.243, 12.281], [6.992, 5.455, 12.676], [1.989, 5.972, 12.388], [2.742, 8.332, 12.124], [10.331, 5.324, 7.926], [3.94, 2.122, 10.258], [0.876, 4.998, 10.383], [8.767, 2.706, 9.696], [5.668, 3.431, 11.277], [3.7, 4.014, 6.247], [5.998, 8.746, 9.486], [0.364, 7.413, 16.906], [2.081, 7.576, 20.885], [5.579, 0.893, 22.412], [0.331, 1.207, 20.586], [5.578, 3.7, 22.35], [4.116, 2.879, 16.423], [9.082, 2.326, 20.88], [5.573, 1.308, 17.096], [4.165, 5.547, 17.422], [2.079, 0.894, 22.408], [3.604, 3.747, 18.175], [4.647, 0.231, 15.796], [5.582, 8.954, 22.358], [5.582, 7.578, 20.889], [7.419, 8.076, 16.798], [5.405, 10.416, 18.508], [3.832, 10.242, 21.984], [2.211, 7.638, 18.77], [0.333, 10.244, 21.982], [9.036, 7.841, 18.815], [3.83, 1.208, 20.592], [9.081, 6.141, 22.41], [5.576, 6.14, 22.412], [7.335, 8.986, 20.407], [1.427, 7.811, 13.586], [0.331, 6.46, 20.59], [2.536, 4.724, 13.798], [6.759, 3.013, 16.319], [2.079, 6.14, 22.406], [3.83, 6.461, 20.59], [2.077, 3.701, 22.345], [7.33, 6.461, 20.597], [7.009, 5.6, 17.684], [3.824, 3.73, 20.395], [0.328, 4.99, 21.974], [7.415, 0.615, 17.174], [0.33, 8.981, 20.404], [8.967, 2.47, 18.808], [0.288, 3.35, 18.124], [3.827, 4.99, 21.976], [5.58, 2.326, 20.883], [9.471, 10.104, 17.783], [2.035, 10.097, 18.008], [7.332, 10.244, 21.988], [5.551, 2.8, 18.701], [2.08, 2.325, 20.876], [7.451, 9.355, 18.3], [2.084, 8.952, 22.354], [9.079, 3.702, 22.349], [0.326, 3.732, 20.392], [2.312, 6.58, 16.966], [5.642, 6.913, 16.913], [0.457, 8.944, 18.307], [10.294, 6.806, 13.597], [7.329, 3.735, 20.397], [7.331, 1.211, 20.598], [9.082, 8.953, 22.362], [1.787, 4.746, 17.601], [3.876, 8.017, 16.744], [7.329, 4.991, 21.981], [7.487, 3.737, 18.208], [3.77, 9.221, 18.327], [0.364, 9.411, 13.81], [9.086, 0.894, 22.409], [8.882, 6.542, 17.112], [2.105, 2.517, 18.768], [9.353, 4.845, 18.072], [4.722, 4.621, 14.051], [8.939, 5.576, 15.41], [3.839, 8.984, 20.402], [10.361, 2.258, 16.607], [9.082, 7.58, 20.89], [4.246, 0.281, 14.035], [2.277, 8.746, 10.158], [5.634, 7.902, 18.752], [6.104, 6.518, 15.017], [2.449, 6.697, 14.932], [8.855, 0.322, 14.823], [5.396, 3.262, 15.088], [0.842, 4.629, 14.762], [1.622, 1.347, 11.016], [9.152, 0.932, 16.472]]}, "run_times": ["melt and quench of 2 cells with the learned potential PET-MAD, 64 runs (154 atoms): 1,950 to 4,652 s each on 4 vCPUs (AMD EPYC, Intel Xeon).", "r²SCAN relaxation, 128 runs (154 atoms): 86 to 663 s each on 16 vCPUs (AMD EPYC, Intel Xeon).", "HSE06 single point, 4 runs (154 atoms): 330 to 685 s each on 16 vCPUs (AMD EPYC, Intel Xeon)."]}